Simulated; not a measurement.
{"formula": "Li5Cu(PO4)2", "space_group": "Pm", "property": "band gap", "method": {"name": "HSE06, without phonons or spin–orbit coupling, but for the values that name the coupling", "program": "dft", "known_error": "In our tests on crystals other than halides to which it gave 4 to 6 eV, HSE06 missed 14 measured band gaps by 0.4 eV on average, nearly always too narrow, and 28 edges of absorption by as much, either way."}, "notes": ["Coordinates of k are in the reciprocal axes of the conventional cell.", "The remaining notes are on the crystal's structure and ground state.", "r²SCAN binds monovalent Cu in oxides too weakly against divalent Cu and the metal, by about 0.1 eV for each Cu atom in our test against measurement. So it makes Cu₂O unstable against CuO and Cu, though the real one is stable."], "values": {"band_gap_eV": 4.17, "gap_type": "indirect", "valence_top_at": "zone-boundary point k = (0.5, 0.5, 0)", "conduction_bottom_at": "Γ", "least_direct_gap_eV": 4.57, "least_direct_gap_at": "Γ", "band_gap_with_spin_orbit_eV": 4.15}, "structure": {"cell": {"a": 4.913, "b": 6.146, "c": 5.217, "beta": 90.25}, "sites": [["Li", "1a", 0, 0, 0], ["Li", "2c", -0.0008, 0.2538, 0.4857], ["Li", "2c", 0.4965, 0.2503, 0.8344], ["Cu", "1b", 0.4977, 0.5, 0.3507], ["P", "1a", 0.4921, 0, 0.3327], ["P", "1b", 0.9918, 0.5, 0.9783], ["O", "1a", 0.1784, 0, 0.3397], ["O", "1a", 0.594, 0, 0.0538], ["O", "1b", 0.0785, 0.5, 0.2643], ["O", "1b", 0.6784, 0.5, 0.9617], ["O", "2c", 0.1012, 0.2925, 0.8457], ["O", "2c", 0.6034, 0.2016, 0.4781]], "relaxed_in": "r²SCAN", "starting_structure": "a calculated one from the Materials Project"}, "ground_state": {"method": "r²SCAN", "program": "dft", "energy_above_hull_meV_per_atom": 29, "band_gap_eV": 2.46, "magnetic_order": "none"}, "notes_on_the_results": {"notes": ["The gap with spin–orbit coupling is HSE06's, less the 0.02 eV that the coupling takes from the gap in r²SCAN on this structure."]}, "run_times": {"this_property": ["HSE06 single point with band energies (16 atoms, 60 k-points, bands at 6 k-points): 29 s on 16 vCPUs (Intel Xeon).", "r²SCAN+SOC single point with band energies (16 atoms, 60 k-points, with a search for the band edges over many further k-points): 53 s on 16 vCPUs (Intel Xeon).", "Together these used 22 vCPU-minutes.", "Of these, the runs added for a study of the band edges with spin–orbit coupling (methods run: r²SCAN+SOC) used 14 vCPU-minutes.", "A calculation may also rest on runs that weren't added for it."]}}